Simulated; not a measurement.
{"formula": "La3AuO6", "space_group": "P2/m", "property": "band gap", "method": {"name": "HSE06, without phonons or spin–orbit coupling, but for the values that name the coupling", "program": "dft", "known_error": "In our one test on a compound with trivalent Cu, Ag or Au, the mixed-valent AgO, HSE06's gap was a few tenths of an eV narrower than the measured one, though it often overstates other metals' gaps between d levels."}, "notes": ["If this gap lies between the filled and the empty d levels of Au, excitations within that shell can absorb light far below it.", "The change that spin–orbit coupling makes to the gap is from HSE06 made self-consistent with it.", "Coordinates of k are in the reciprocal axes of the conventional cell."], "structure": {"cell": {"a": 3.993, "b": 5.75, "c": 6.979, "beta": 104.16}, "sites": [["La", "1a", 0, 0, 0], ["La", "2n", 0.3859, 0.5, 0.726], ["Au", "1c", 0, 0, 0.5], ["O", "2j", 0.5, 0.2537, 0], ["O", "4o", 0.1378, 0.2494, 0.3336]], "relaxed_in": "r²SCAN", "starting_structure": "a guess, made by putting other elements into another crystal's structure, and relaxing or resizing it with learned potentials"}, "values": {"band_gap_eV": 3.38, "gap_type": "direct", "valence_top_at": "zone-boundary point k = (0, 0.5, 0.5)", "conduction_bottom_at": "zone-boundary point k = (0, 0.5, 0.5)", "least_direct_gap_eV": 3.38, "band_gap_with_spin_orbit_eV": 3.39, "gap_type_with_spin_orbit": "indirect, but nearly direct", "least_direct_gap_with_spin_orbit_eV": 3.41}, "ground_state": {"method": "r²SCAN", "program": "dft", "energy_above_hull_meV_per_atom": 0, "band_gap_eV": 2.19, "band_gap_with_spin_orbit_eV": 2.16, "magnetic_order": "none"}, "notes_on_the_results": {"notes": ["In hindsight, the test on AgO probably shows no error of HSE06's."]}, "run_times": {"this_property": ["HSE06 single point with band energies, 2 runs (10 atoms): 11 s (30 k-points, bands at 2 k-points) and 21 s (60 k-points, bands at 6 k-points) on 16 vCPUs (AMD EPYC).", "HSE06+SOC single point with band energies (10 atoms, 30 k-points, bands at 2 k-points): 75 s on 16 vCPUs (AMD EPYC).", "Together these used 29 vCPU-minutes."]}}